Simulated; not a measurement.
{"material": "amorphous Ta₀.₆Si₀.₄O₂.₃ on 4H-SiC", "family": "amorphous insulators on GaN and silicon carbide", "design": {"channel": "4H-SiC", "host": "Ta", "guest": "Si", "share": 0.4, "nitrogen": 0}, "what": "one periodic stack of amorphous Ta₀.₆Si₀.₄O₂.₃ and 4H-SiC(0001), with two interfaces", "formula": "Ta18C120H24O81Si132", "method": "Quenched from the melt with the learned potential PET-MAD, and partly relaxed in r²SCAN with the channel's inner planes held. The barriers use this stack's line-up, HSE06 edges for the channel, and dielectric-dependent PBE0 edges for the vibrating glass. The channel is two mirrored halves, whose backs are capped with hydrogen and face each other across a gap.", "check_against_measurements": {"summary": "Barriers for holes were compared with 18 photoemission values from three groups, mostly of simple oxides on GaN. A change of insulator within one group's values was 0.63 eV off, against 1.03 eV for predicting no change, but among the metal oxides alone it was hardly better than predicting no change. Barriers for electrons failed the same check (1.6 eV off, no better than no change), and oxynitrides, the interface's own dipole and the other properties are unchecked.", "properties": {"barrier for holes": {"bar": "missed, with an error in a change of 0.63 eV, where 0.5 was allowed and predicting no change gives 1.03", "least_change_taken_as_resolved": "0.65 eV"}}, "failed": {"barrier for electrons": "an error in a change of 1.63 eV, against a bar of 0.50 and 1.60 for predicting no change"}}, "known_limit": "Against 12 measured cases on GaN and SiC, ten of this method's conduction edges were within about 0.8 eV, as often high as low. MgO's was about 3 eV too low, and that of an oxide of Al and Ti 1.5 eV too high. So a change in the barrier for electrons between insulators was no better than predicting none.", "caveats": ["By our own rule, a cell is partly crystallised if its cations' strongest Bragg peak is over half a perfect crystal's. Glassy ones have 0.15 to 0.4 of it, and some lie between.", "The hybrid's gaps of these glasses can miss those of real films by about 2 eV either way. Silica's is 9.9 eV against a measured 8.9 (Afanas'ev and Stesmans, 2000), and MgO's barriers on GaN are 2.3 eV for holes and 0.1 for electrons, against a measured 1.2 and 2.8 (Supardan and colleagues, 2019)."], "quench_ps": 13.8, "partly_crystallised": false, "strongest_bragg_peak_of_the_cations": 0.253, "barriers_ev": {"electrons": 0.339, "holes": 2.905}, "r2scan_gap_at_one_k_point_ev": 2.294, "largest_force_left_ev_angstrom": 0.073, "structure_from_learned_potential": {"lattice_angstrom": [[9.228, 5.328, 0.0], [-9.228, 5.328, 0.0], [0.0, 0.0, 45.959]], "sites_fractional": [["Si", 0.9991, 0.502, 0.5963], ["Si", 0.1654, 0.8379, 0.5969], ["Si", 0.997, 0.0024, 0.5948], ["Si", 0.1604, 0.3363, 0.5973], ["Si", 0.3419, 0.6763, 0.5989], ["Si", 0.3271, 0.1664, 0.5964], ["Si", 0.5002, 0.5013, 0.5959], ["Si", 0.6616, 0.8352, 0.5971], ["Si", 0.501, 0.0067, 0.594], ["Si", 0.6659, 0.3359, 0.5952], ["Si", 0.8307, 0.6675, 0.595], ["Si", 0.8327, 0.1721, 0.5959], ["C", 0.1695, 0.6711, 0.5849], ["C", 0.3309, 0.0024, 0.5822], ["C", 0.1643, 0.1712, 0.5824], ["C", 0.3326, 0.5033, 0.5847], ["C", 0.4999, 0.8384, 0.5819], ["C", 0.4966, 0.3321, 0.5828], ["C", 0.6648, 0.6695, 0.5822], ["C", 0.83, 0.0022, 0.5834], ["C", 0.6681, 0.1723, 0.5815], ["C", 0.8327, 0.5018, 0.582], ["C", 0.9979, 0.8341, 0.5823], ["C", 0.9983, 0.3363, 0.5818], ["Si", 0.1678, 0.6677, 0.5425], ["Si", 0.3325, 0.0002, 0.5414], ["Si", 0.1665, 0.168, 0.5415], ["Si", 0.333, 0.5007, 0.5424], ["Si", 0.4997, 0.8336, 0.5414], ["Si", 0.499, 0.3326, 0.5415], ["Si", 0.6662, 0.6674, 0.5414], ["Si", 0.8325, 0.0002, 0.5418], ["Si", 0.6674, 0.1681, 0.5409], ["Si", 0.8333, 0.4999, 0.5412], ["Si", 0.9996, 0.8331, 0.5414], ["Si", 0.9997, 0.3336, 0.5414], ["C", 0.1667, 0.5, 0.5279], ["C", 0.3333, 0.8333, 0.5279], ["C", 0.1667, 1.0, 0.5279], ["C", 0.3333, 0.3333, 0.5279], ["C", 0.5, 0.6667, 0.5279], ["C", 0.5, 0.1667, 0.5279], ["C", 0.6667, 0.5, 0.5279], ["C", 0.8333, 0.8333, 0.5279], ["C", 0.6667, 1.0, 0.5279], ["C", 0.8333, 0.3333, 0.5279], ["C", 0.0, 0.6667, 0.5279], ["C", 0.0, 0.1667, 0.5279], ["Si", 0.1667, 0.5, 0.4867], ["Si", 0.3333, 0.8333, 0.4867], ["Si", 0.1667, 1.0, 0.4867], ["Si", 0.3333, 0.3333, 0.4867], ["Si", 0.5, 0.6667, 0.4867], ["Si", 0.5, 0.1667, 0.4867], ["Si", 0.6667, 0.5, 0.4867], ["Si", 0.8333, 0.8333, 0.4867], ["Si", 0.6667, 1.0, 0.4867], ["Si", 0.8333, 0.3333, 0.4867], ["Si", 0.0, 0.6667, 0.4867], ["Si", 0.0, 0.1667, 0.4867], ["C", 0.1667, 0.6667, 0.473], ["C", 0.3333, 0.0, 0.473], ["C", 0.1667, 0.1667, 0.473], ["C", 0.3333, 0.5, 0.473], ["C", 0.5, 0.8333, 0.473], ["C", 0.5, 0.3333, 0.473], ["C", 0.6667, 0.6667, 0.473], ["C", 0.8333, 0.0, 0.473], ["C", 0.6667, 0.1667, 0.473], ["C", 0.8333, 0.5, 0.473], ["C", 0.0, 0.8333, 0.473], ["C", 0.0, 0.3333, 0.473], ["Si", 0.1667, 0.6667, 0.4319], ["Si", 0.3333, 0.0, 0.4319], ["Si", 0.1667, 0.1667, 0.4319], ["Si", 0.3333, 0.5, 0.4319], ["Si", 0.5, 0.8333, 0.4319], ["Si", 0.5, 0.3333, 0.4319], ["Si", 0.6667, 0.6667, 0.4319], ["Si", 0.8333, 0.0, 0.4319], ["Si", 0.6667, 0.1667, 0.4319], ["Si", 0.8333, 0.5, 0.4319], ["Si", 0.0, 0.8333, 0.4319], ["Si", 0.0, 0.3333, 0.4319], ["C", 1.0, 0.5, 0.4183], ["C", 0.1667, 0.8333, 0.4183], ["C", 0.0, 0.0, 0.4183], ["C", 0.1667, 0.3333, 0.4183], ["C", 0.3333, 0.6667, 0.4183], ["C", 0.3333, 0.1667, 0.4183], ["C", 0.5, 0.5, 0.4183], ["C", 0.6667, 0.8333, 0.4183], ["C", 0.5, 1.0, 0.4183], ["C", 0.6667, 0.3333, 0.4183], ["C", 0.8333, 0.6667, 0.4183], ["C", 0.8333, 0.1667, 0.4183], ["Si", 1.0, 0.5, 0.3771], ["Si", 0.1667, 0.8333, 0.3771], ["Si", 0.0, 0.0, 0.3771], ["Si", 0.1667, 0.3333, 0.3771], ["Si", 0.3333, 0.6667, 0.3771], ["Si", 0.3333, 0.1667, 0.3771], ["Si", 0.5, 0.5, 0.3771], ["Si", 0.6667, 0.8333, 0.3771], ["Si", 0.5, 1.0, 0.3771], ["Si", 0.6667, 0.3333, 0.3771], ["Si", 0.8333, 0.6667, 0.3771], ["Si", 0.8333, 0.1667, 0.3771], ["C", 0.1667, 0.6667, 0.3634], ["C", 0.3333, 0.0, 0.3634], ["C", 0.1667, 0.1667, 0.3634], ["C", 0.3333, 0.5, 0.3634], ["C", 0.5, 0.8333, 0.3634], ["C", 0.5, 0.3333, 0.3634], ["C", 0.6667, 0.6667, 0.3634], ["C", 0.8333, 0.0, 0.3634], ["C", 0.6667, 0.1667, 0.3634], ["C", 0.8333, 0.5, 0.3634], ["C", 0.0, 0.8333, 0.3634], ["C", 0.0, 0.3333, 0.3634], ["H", 0.1667, 0.6667, 0.3401], ["H", 0.3333, 0.0, 0.3401], ["H", 0.1667, 0.1667, 0.3401], ["H", 0.3333, 0.5, 0.3401], ["H", 0.5, 0.8333, 0.3401], ["H", 0.5, 0.3333, 0.3401], ["H", 0.6667, 0.6667, 0.3401], ["H", 0.8333, 0.0, 0.3401], ["H", 0.6667, 0.1667, 0.3401], ["H", 0.8333, 0.5, 0.3401], ["H", 0.0, 0.8333, 0.3401], ["H", 0.0, 0.3333, 0.3401], ["Si", 0.9999, 0.5043, 0.9994], ["Si", 0.1662, 0.8357, 0.9999], ["Si", 0.0022, 0.0045, 0.0011], ["Si", 0.1682, 0.3346, 0.0003], ["Si", 0.3408, 0.6724, 0.9986], ["Si", 0.3315, 0.1696, 0.0012], ["Si", 0.5032, 0.5035, 0.9994], ["Si", 0.6689, 0.8409, 0.0009], ["Si", 0.5014, 0.0105, 0.9982], ["Si", 0.6723, 0.3376, 0.9983], ["Si", 0.8349, 0.6695, 0.001], ["Si", 0.836, 0.1723, 0.0001], ["C", 0.1704, 0.6694, 0.0123], ["C", 0.3329, 0.0024, 0.0133], ["C", 0.1668, 0.17, 0.0156], ["C", 0.3359, 0.5031, 0.0129], ["C", 0.5015, 0.8414, 0.013], ["C", 0.5029, 0.3366, 0.0125], ["C", 0.6676, 0.6708, 0.0136], ["C", 0.8356, 0.0047, 0.0137], ["C", 0.6681, 0.1701, 0.0136], ["C", 0.8353, 0.5035, 0.0142], ["C", 0.0011, 0.8368, 0.0141], ["C", 0.0033, 0.3392, 0.0133], ["Si", 0.1674, 0.6669, 0.0541], ["Si", 0.3334, 0.0001, 0.0545], ["Si", 0.1666, 0.1672, 0.0555], ["Si", 0.3337, 0.5004, 0.0544], ["Si", 0.5, 0.8352, 0.0543], ["Si", 0.5009, 0.3342, 0.0542], ["Si", 0.6666, 0.667, 0.0547], ["Si", 0.8336, 0.0009, 0.0548], ["Si", 0.6666, 0.167, 0.0544], ["Si", 0.8335, 0.5001, 0.0548], ["Si", 0.0004, 0.8339, 0.055], ["Si", 0.0005, 0.3346, 0.0545], ["C", 0.1667, 0.5, 0.0684], ["C", 0.3333, 0.8333, 0.0684], ["C", 0.1667, 1.0, 0.0684], ["C", 0.3333, 0.3333, 0.0684], ["C", 0.5, 0.6667, 0.0684], ["C", 0.5, 0.1667, 0.0684], ["C", 0.6667, 0.5, 0.0684], ["C", 0.8333, 0.8333, 0.0684], ["C", 0.6667, 1.0, 0.0684], ["C", 0.8333, 0.3333, 0.0684], ["C", 0.0, 0.6667, 0.0684], ["C", 0.0, 0.1667, 0.0684], ["Si", 0.1667, 0.5, 0.1096], ["Si", 0.3333, 0.8333, 0.1096], ["Si", 0.1667, 1.0, 0.1096], ["Si", 0.3333, 0.3333, 0.1096], ["Si", 0.5, 0.6667, 0.1096], ["Si", 0.5, 0.1667, 0.1096], ["Si", 0.6667, 0.5, 0.1096], ["Si", 0.8333, 0.8333, 0.1096], ["Si", 0.6667, 1.0, 0.1096], ["Si", 0.8333, 0.3333, 0.1096], ["Si", 0.0, 0.6667, 0.1096], ["Si", 0.0, 0.1667, 0.1096], ["C", 0.1667, 0.6667, 0.1233], ["C", 0.3333, 0.0, 0.1233], ["C", 0.1667, 0.1667, 0.1233], ["C", 0.3333, 0.5, 0.1233], ["C", 0.5, 0.8333, 0.1233], ["C", 0.5, 0.3333, 0.1233], ["C", 0.6667, 0.6667, 0.1233], ["C", 0.8333, 0.0, 0.1233], ["C", 0.6667, 0.1667, 0.1233], ["C", 0.8333, 0.5, 0.1233], ["C", 0.0, 0.8333, 0.1233], ["C", 0.0, 0.3333, 0.1233], ["Si", 0.1667, 0.6667, 0.1644], ["Si", 0.3333, 0.0, 0.1644], ["Si", 0.1667, 0.1667, 0.1644], ["Si", 0.3333, 0.5, 0.1644], ["Si", 0.5, 0.8333, 0.1644], ["Si", 0.5, 0.3333, 0.1644], ["Si", 0.6667, 0.6667, 0.1644], ["Si", 0.8333, 0.0, 0.1644], ["Si", 0.6667, 0.1667, 0.1644], ["Si", 0.8333, 0.5, 0.1644], ["Si", 0.0, 0.8333, 0.1644], ["Si", 0.0, 0.3333, 0.1644], ["C", 1.0, 0.5, 0.1779], ["C", 0.1667, 0.8333, 0.1779], ["C", 0.0, 0.0, 0.1779], ["C", 0.1667, 0.3333, 0.1779], ["C", 0.3333, 0.6667, 0.1779], ["C", 0.3333, 0.1667, 0.1779], ["C", 0.5, 0.5, 0.1779], ["C", 0.6667, 0.8333, 0.1779], ["C", 0.5, 1.0, 0.1779], ["C", 0.6667, 0.3333, 0.1779], ["C", 0.8333, 0.6667, 0.1779], ["C", 0.8333, 0.1667, 0.1779], ["Si", 1.0, 0.5, 0.2191], ["Si", 0.1667, 0.8333, 0.2191], ["Si", 0.0, 0.0, 0.2191], ["Si", 0.1667, 0.3333, 0.2191], ["Si", 0.3333, 0.6667, 0.2191], ["Si", 0.3333, 0.1667, 0.2191], ["Si", 0.5, 0.5, 0.2191], ["Si", 0.6667, 0.8333, 0.2191], ["Si", 0.5, 1.0, 0.2191], ["Si", 0.6667, 0.3333, 0.2191], ["Si", 0.8333, 0.6667, 0.2191], ["Si", 0.8333, 0.1667, 0.2191], ["C", 0.1667, 0.6667, 0.2329], ["C", 0.3333, 0.0, 0.2329], ["C", 0.1667, 0.1667, 0.2329], ["C", 0.3333, 0.5, 0.2329], ["C", 0.5, 0.8333, 0.2329], ["C", 0.5, 0.3333, 0.2329], ["C", 0.6667, 0.6667, 0.2329], ["C", 0.8333, 0.0, 0.2329], ["C", 0.6667, 0.1667, 0.2329], ["C", 0.8333, 0.5, 0.2329], ["C", 0.0, 0.8333, 0.2329], ["C", 0.0, 0.3333, 0.2329], ["H", 0.1667, 0.6667, 0.2561], ["H", 0.3333, 0.0, 0.2561], ["H", 0.1667, 0.1667, 0.2561], ["H", 0.3333, 0.5, 0.2561], ["H", 0.5, 0.8333, 0.2561], ["H", 0.5, 0.3333, 0.2561], ["H", 0.6667, 0.6667, 0.2561], ["H", 0.8333, 0.0, 0.2561], ["H", 0.6667, 0.1667, 0.2561], ["H", 0.8333, 0.5, 0.2561], ["H", 0.0, 0.8333, 0.2561], ["H", 0.0, 0.3333, 0.2561], ["O", 0.4211, 0.6595, 0.9078], ["Ta", 0.3139, 0.7464, 0.8951], ["O", 0.8279, 0.1881, 0.6316], ["O", 0.4326, 0.1727, 0.9161], ["O", 0.1224, 0.5283, 0.6851], ["O", 0.1066, 0.7785, 0.8263], ["O", 0.2322, 0.5608, 0.8669], ["O", 0.4926, 0.1319, 0.6819], ["O", 0.5182, 0.8533, 0.7692], ["O", 0.9823, 0.5065, 0.8019], ["O", 0.7855, 0.6356, 0.8728], ["Ta", 0.3287, 0.7943, 0.7771], ["O", 0.5469, 0.6872, 0.6796], ["O", 0.9601, 0.5344, 0.8621], ["O", 0.2978, 0.1449, 0.6321], ["Ta", 0.4232, 0.3897, 0.7384], ["O", 0.1608, 0.8631, 0.6325], ["O", 0.0921, 0.2079, 0.8616], ["O", 0.8113, 0.6416, 0.6305], ["Ta", 0.9291, 0.3031, 0.8018], ["O", 0.8493, 0.1875, 0.9651], ["O", 0.5826, 0.569, 0.7265], ["O", 0.2549, 0.3764, 0.7276], ["Si", 0.1638, 0.1637, 0.9526], ["O", 0.1152, 0.9954, 0.6788], ["O", 0.5338, 0.0535, 0.7324], ["Si", 0.6588, 0.652, 0.6954], ["Si", 0.5208, 0.466, 0.8064], ["O", 0.6734, 0.1672, 0.9177], ["O", 0.1688, 0.3113, 0.9647], ["Ta", 0.2084, 0.7118, 0.7022], ["O", 0.2474, 0.0399, 0.874], ["Si", 0.6317, 0.2772, 0.8382], ["Ta", 0.0169, 0.8755, 0.7122], ["O", 0.0652, 0.0605, 0.7326], ["Si", 0.3057, 0.1749, 0.8971], ["O", 0.1462, 0.8196, 0.9643], ["O", 0.747, 0.1803, 0.7765], ["O", 0.0191, 0.0226, 0.9655], ["Ta", 0.2491, 0.3984, 0.8557], ["O", 0.3722, 0.6779, 0.9635], ["Ta", 0.1097, 0.6064, 0.834], ["O", 0.6889, 0.339, 0.9639], ["Ta", 0.8143, 0.7828, 0.7785], ["O", 0.8171, 0.2952, 0.6778], ["O", 0.6043, 0.3851, 0.8169], ["Ta", 0.5367, 0.6834, 0.9415], ["O", 0.4802, 0.1242, 0.8383], ["O", 0.9777, 0.3353, 0.9116], ["O", 0.4169, 0.3771, 0.7783], ["Si", 0.5139, 0.7931, 0.6583], ["O", 0.6723, 0.5233, 0.6787], ["O", 0.1332, 0.3373, 0.6324], ["O", 0.4288, 0.927, 0.9117], ["O", 0.5193, 0.0333, 0.6288], ["Ta", 0.2779, 0.974, 0.8366], ["Si", 0.669, 0.5014, 0.6442], ["O", 0.846, 0.5025, 0.9151], ["O", 0.3053, 0.8197, 0.8575], ["Ta", 0.0354, 0.2162, 0.7284], ["O", 0.4935, 0.0307, 0.9629], ["O", 0.7705, 0.268, 0.8273], ["O", 0.1095, 0.395, 0.8256], ["O", 0.2604, 0.9333, 0.7167], ["O", 0.9888, 0.5093, 0.9632], ["O", 0.1724, 0.1506, 0.9181], ["Ta", 0.8437, 0.3159, 0.9361], ["O", 0.665, 0.3504, 0.6323], ["O", 0.3749, 0.6995, 0.6339], ["O", 0.6307, 0.9653, 0.6729], ["Ta", 0.9942, 0.6842, 0.9396], ["O", 0.8283, 0.1126, 0.7237], ["O", 0.2315, 0.6892, 0.7422], ["O", 0.5136, 0.5227, 0.963], ["O", 0.8977, 0.8604, 0.8126], ["Si", 0.1499, 0.0032, 0.6449], ["O", 0.4165, 0.2216, 0.7261], ["O", 0.3797, 0.7937, 0.682], ["O", 0.0476, 0.2531, 0.6883], ["Si", 0.816, 0.504, 0.8801], ["O", 0.1435, 0.681, 0.9142], ["Si", 0.419, 0.0775, 0.7135], ["O", 0.8484, 0.6728, 0.9656], ["O", 0.8767, 0.9143, 0.8708], ["O", 0.9486, 0.7821, 0.7517], ["O", 0.6392, 0.6179, 0.7911], ["O", 0.3513, 0.3305, 0.8807], ["Ta", 0.6492, 0.1361, 0.6604], ["O", 0.9938, 0.4922, 0.6316], ["O", 0.6641, 0.8416, 0.9652], ["O", 0.9148, 0.1201, 0.8158], ["Ta", 0.0056, 0.3626, 0.6601], ["O", 0.0094, 0.0008, 0.6301], ["O", 0.6439, 0.8284, 0.6321], ["Ta", 0.9922, 0.036, 0.8397], ["O", 0.3068, 0.1652, 0.9662], ["O", 0.0208, 0.302, 0.7641], ["Si", 0.5086, 0.084, 0.9289], ["O", 0.3276, 0.9511, 0.7936], ["O", 0.4089, 0.4731, 0.829], ["Si", 0.8276, 0.7776, 0.8928], ["O", 0.7723, 0.9131, 0.7623], ["O", 0.6752, 0.3551, 0.8698], ["O", 0.8187, 0.7928, 0.701], ["O", 0.2821, 0.666, 0.8064], ["O", 0.5235, 0.4948, 0.6311], ["O", 0.0344, 0.7201, 0.697], ["Ta", 0.6797, 0.0321, 0.7517], ["O", 0.1669, 0.0598, 0.8227], ["O", 0.9648, 0.8014, 0.9127], ["O", 0.6933, 0.7408, 0.914]]}, "structure_after_r2scan": {"lattice_angstrom": [[9.228, 5.328, 0.0], [-9.228, 5.328, 0.0], [0.0, 0.0, 45.959]], "sites_fractional": [["Si", 0.998, 0.4977, 0.5969], ["Si", 0.1644, 0.8337, 0.5967], ["Si", 0.9963, 0.9983, 0.5953], ["Si", 0.1595, 0.3314, 0.5974], ["Si", 0.3407, 0.6721, 0.5991], ["Si", 0.3259, 0.1621, 0.5967], ["Si", 0.4996, 0.4973, 0.596], ["Si", 0.6608, 0.8302, 0.597], ["Si", 0.4998, 0.0026, 0.5941], ["Si", 0.6649, 0.3317, 0.595], ["Si", 0.8299, 0.6639, 0.5951], ["Si", 0.8316, 0.1673, 0.5959], ["C", 0.1682, 0.6669, 0.5852], ["C", 0.3304, 0.999, 0.5823], ["C", 0.1635, 0.1674, 0.5826], ["C", 0.3318, 0.4995, 0.585], ["C", 0.499, 0.8347, 0.5821], ["C", 0.4954, 0.3284, 0.5828], ["C", 0.6642, 0.6659, 0.5822], ["C", 0.8295, 0.9982, 0.5836], ["C", 0.6672, 0.1685, 0.5816], ["C", 0.8326, 0.4985, 0.5822], ["C", 0.9969, 0.8307, 0.5824], ["C", 0.9974, 0.3328, 0.5821], ["Si", 0.1675, 0.6669, 0.5425], ["Si", 0.3325, 0.9997, 0.5414], ["Si", 0.1663, 0.1673, 0.5416], ["Si", 0.3329, 0.5, 0.5425], ["Si", 0.4995, 0.833, 0.5415], ["Si", 0.4986, 0.3318, 0.5415], ["Si", 0.6662, 0.6668, 0.5415], ["Si", 0.8325, 0.9995, 0.5418], ["Si", 0.6673, 0.1676, 0.541], ["Si", 0.8334, 0.4994, 0.5413], ["Si", 0.9992, 0.8324, 0.5414], ["Si", 0.9995, 0.3331, 0.5415], ["C", 0.1667, 0.5, 0.5279], ["C", 0.3333, 0.8333, 0.5279], ["C", 0.1667, 1.0, 0.5279], ["C", 0.3333, 0.3333, 0.5279], ["C", 0.5, 0.6667, 0.5279], ["C", 0.5, 0.1667, 0.5279], ["C", 0.6667, 0.5, 0.5279], ["C", 0.8333, 0.8333, 0.5279], ["C", 0.6667, 1.0, 0.5279], ["C", 0.8333, 0.3333, 0.5279], ["C", 0.0, 0.6667, 0.5279], ["C", 0.0, 0.1667, 0.5279], ["Si", 0.1667, 0.5, 0.4867], ["Si", 0.3333, 0.8333, 0.4867], ["Si", 0.1667, 1.0, 0.4867], ["Si", 0.3333, 0.3333, 0.4867], ["Si", 0.5, 0.6667, 0.4867], ["Si", 0.5, 0.1667, 0.4867], ["Si", 0.6667, 0.5, 0.4867], ["Si", 0.8333, 0.8333, 0.4867], ["Si", 0.6667, 1.0, 0.4867], ["Si", 0.8333, 0.3333, 0.4867], ["Si", 0.0, 0.6667, 0.4867], ["Si", 0.0, 0.1667, 0.4867], ["C", 0.1667, 0.6667, 0.473], ["C", 0.3333, 0.0, 0.473], ["C", 0.1667, 0.1667, 0.473], ["C", 0.3333, 0.5, 0.473], ["C", 0.5, 0.8333, 0.473], ["C", 0.5, 0.3333, 0.473], ["C", 0.6667, 0.6667, 0.473], ["C", 0.8333, 0.0, 0.473], ["C", 0.6667, 0.1667, 0.473], ["C", 0.8333, 0.5, 0.473], ["C", 0.0, 0.8333, 0.473], ["C", 0.0, 0.3333, 0.473], ["Si", 0.1667, 0.6667, 0.4319], ["Si", 0.3333, 0.0, 0.4319], ["Si", 0.1667, 0.1667, 0.4319], ["Si", 0.3333, 0.5, 0.4319], ["Si", 0.5, 0.8333, 0.4319], ["Si", 0.5, 0.3333, 0.4319], ["Si", 0.6667, 0.6667, 0.4319], ["Si", 0.8333, 0.0, 0.4319], ["Si", 0.6667, 0.1667, 0.4319], ["Si", 0.8333, 0.5, 0.4319], ["Si", 0.0, 0.8333, 0.4319], ["Si", 0.0, 0.3333, 0.4319], ["C", 1.0, 0.5, 0.4183], ["C", 0.1667, 0.8333, 0.4183], ["C", 0.0, 0.0, 0.4183], ["C", 0.1667, 0.3333, 0.4183], ["C", 0.3333, 0.6667, 0.4183], ["C", 0.3333, 0.1667, 0.4183], ["C", 0.5, 0.5, 0.4183], ["C", 0.6667, 0.8333, 0.4183], ["C", 0.5, 1.0, 0.4183], ["C", 0.6667, 0.3333, 0.4183], ["C", 0.8333, 0.6667, 0.4183], ["C", 0.8333, 0.1667, 0.4183], ["Si", 1.0, 0.5, 0.3771], ["Si", 0.1667, 0.8333, 0.3771], ["Si", 0.0, 0.0, 0.3771], ["Si", 0.1667, 0.3333, 0.3771], ["Si", 0.3333, 0.6667, 0.3771], ["Si", 0.3333, 0.1667, 0.3771], ["Si", 0.5, 0.5, 0.3771], ["Si", 0.6667, 0.8333, 0.3771], ["Si", 0.5, 1.0, 0.3771], ["Si", 0.6667, 0.3333, 0.3771], ["Si", 0.8333, 0.6667, 0.3771], ["Si", 0.8333, 0.1667, 0.3771], ["C", 0.1667, 0.6667, 0.3634], ["C", 0.3333, 0.0, 0.3634], ["C", 0.1667, 0.1667, 0.3634], ["C", 0.3333, 0.5, 0.3634], ["C", 0.5, 0.8333, 0.3634], ["C", 0.5, 0.3333, 0.3634], ["C", 0.6667, 0.6667, 0.3634], ["C", 0.8333, 0.0, 0.3634], ["C", 0.6667, 0.1667, 0.3634], ["C", 0.8333, 0.5, 0.3634], ["C", 0.0, 0.8333, 0.3634], ["C", 0.0, 0.3333, 0.3634], ["H", 0.1667, 0.6667, 0.3401], ["H", 0.3333, 0.0, 0.3401], ["H", 0.1667, 0.1667, 0.3401], ["H", 0.3333, 0.5, 0.3401], ["H", 0.5, 0.8333, 0.3401], ["H", 0.5, 0.3333, 0.3401], ["H", 0.6667, 0.6667, 0.3401], ["H", 0.8333, 0.0, 0.3401], ["H", 0.6667, 0.1667, 0.3401], ["H", 0.8333, 0.5, 0.3401], ["H", 0.0, 0.8333, 0.3401], ["H", 0.0, 0.3333, 0.3401], ["Si", 0.9991, 0.4991, 0.9998], ["Si", 0.1661, 0.8321, 0.0002], ["Si", 0.002, 0.0008, 0.0014], ["Si", 0.1675, 0.33, 1.0], ["Si", 0.3406, 0.6681, 0.9988], ["Si", 0.332, 0.1667, 0.001], ["Si", 0.5033, 0.4998, 0.0001], ["Si", 0.6686, 0.8364, 0.0008], ["Si", 0.5, 0.0037, 0.9983], ["Si", 0.6717, 0.3335, 0.9983], ["Si", 0.8349, 0.6655, 0.0015], ["Si", 0.8347, 0.1676, 0.0003], ["C", 0.1702, 0.6658, 0.0123], ["C", 0.3331, 0.9995, 0.013], ["C", 0.1672, 0.1668, 0.0155], ["C", 0.335, 0.4989, 0.0128], ["C", 0.5014, 0.8373, 0.0131], ["C", 0.5028, 0.3332, 0.0125], ["C", 0.668, 0.6677, 0.0137], ["C", 0.835, 0.0009, 0.0136], ["C", 0.6666, 0.1655, 0.0133], ["C", 0.8347, 0.4997, 0.0143], ["C", 0.0009, 0.8335, 0.0142], ["C", 0.0027, 0.3348, 0.0132], ["Si", 0.1674, 0.6662, 0.0542], ["Si", 0.3333, 0.9997, 0.0545], ["Si", 0.1667, 0.1668, 0.0555], ["Si", 0.3333, 0.4995, 0.0544], ["Si", 0.5001, 0.8346, 0.0544], ["Si", 0.5008, 0.3334, 0.0543], ["Si", 0.6668, 0.6666, 0.0548], ["Si", 0.8333, 0.0002, 0.0548], ["Si", 0.6662, 0.1661, 0.0543], ["Si", 0.8333, 0.4994, 0.0548], ["Si", 0.0003, 0.8334, 0.055], ["Si", 0.0006, 0.3339, 0.0545], ["C", 0.1667, 0.5, 0.0684], ["C", 0.3333, 0.8333, 0.0684], ["C", 0.1667, 1.0, 0.0684], ["C", 0.3333, 0.3333, 0.0684], ["C", 0.5, 0.6667, 0.0684], ["C", 0.5, 0.1667, 0.0684], ["C", 0.6667, 0.5, 0.0684], ["C", 0.8333, 0.8333, 0.0684], ["C", 0.6667, 1.0, 0.0684], ["C", 0.8333, 0.3333, 0.0684], ["C", 0.0, 0.6667, 0.0684], ["C", 0.0, 0.1667, 0.0684], ["Si", 0.1667, 0.5, 0.1096], ["Si", 0.3333, 0.8333, 0.1096], ["Si", 0.1667, 1.0, 0.1096], ["Si", 0.3333, 0.3333, 0.1096], ["Si", 0.5, 0.6667, 0.1096], ["Si", 0.5, 0.1667, 0.1096], ["Si", 0.6667, 0.5, 0.1096], ["Si", 0.8333, 0.8333, 0.1096], ["Si", 0.6667, 1.0, 0.1096], ["Si", 0.8333, 0.3333, 0.1096], ["Si", 0.0, 0.6667, 0.1096], ["Si", 0.0, 0.1667, 0.1096], ["C", 0.1667, 0.6667, 0.1233], ["C", 0.3333, 0.0, 0.1233], ["C", 0.1667, 0.1667, 0.1233], ["C", 0.3333, 0.5, 0.1233], ["C", 0.5, 0.8333, 0.1233], ["C", 0.5, 0.3333, 0.1233], ["C", 0.6667, 0.6667, 0.1233], ["C", 0.8333, 0.0, 0.1233], ["C", 0.6667, 0.1667, 0.1233], ["C", 0.8333, 0.5, 0.1233], ["C", 0.0, 0.8333, 0.1233], ["C", 0.0, 0.3333, 0.1233], ["Si", 0.1667, 0.6667, 0.1644], ["Si", 0.3333, 0.0, 0.1644], ["Si", 0.1667, 0.1667, 0.1644], ["Si", 0.3333, 0.5, 0.1644], ["Si", 0.5, 0.8333, 0.1644], ["Si", 0.5, 0.3333, 0.1644], ["Si", 0.6667, 0.6667, 0.1644], ["Si", 0.8333, 0.0, 0.1644], ["Si", 0.6667, 0.1667, 0.1644], ["Si", 0.8333, 0.5, 0.1644], ["Si", 0.0, 0.8333, 0.1644], ["Si", 0.0, 0.3333, 0.1644], ["C", 1.0, 0.5, 0.1779], ["C", 0.1667, 0.8333, 0.1779], ["C", 0.0, 0.0, 0.1779], ["C", 0.1667, 0.3333, 0.1779], ["C", 0.3333, 0.6667, 0.1779], ["C", 0.3333, 0.1667, 0.1779], ["C", 0.5, 0.5, 0.1779], ["C", 0.6667, 0.8333, 0.1779], ["C", 0.5, 1.0, 0.1779], ["C", 0.6667, 0.3333, 0.1779], ["C", 0.8333, 0.6667, 0.1779], ["C", 0.8333, 0.1667, 0.1779], ["Si", 1.0, 0.5, 0.2191], ["Si", 0.1667, 0.8333, 0.2191], ["Si", 0.0, 0.0, 0.2191], ["Si", 0.1667, 0.3333, 0.2191], ["Si", 0.3333, 0.6667, 0.2191], ["Si", 0.3333, 0.1667, 0.2191], ["Si", 0.5, 0.5, 0.2191], ["Si", 0.6667, 0.8333, 0.2191], ["Si", 0.5, 1.0, 0.2191], ["Si", 0.6667, 0.3333, 0.2191], ["Si", 0.8333, 0.6667, 0.2191], ["Si", 0.8333, 0.1667, 0.2191], ["C", 0.1667, 0.6667, 0.2329], ["C", 0.3333, 0.0, 0.2329], ["C", 0.1667, 0.1667, 0.2329], ["C", 0.3333, 0.5, 0.2329], ["C", 0.5, 0.8333, 0.2329], ["C", 0.5, 0.3333, 0.2329], ["C", 0.6667, 0.6667, 0.2329], ["C", 0.8333, 0.0, 0.2329], ["C", 0.6667, 0.1667, 0.2329], ["C", 0.8333, 0.5, 0.2329], ["C", 0.0, 0.8333, 0.2329], ["C", 0.0, 0.3333, 0.2329], ["H", 0.1667, 0.6667, 0.2561], ["H", 0.3333, 0.0, 0.2561], ["H", 0.1667, 0.1667, 0.2561], ["H", 0.3333, 0.5, 0.2561], ["H", 0.5, 0.8333, 0.2561], ["H", 0.5, 0.3333, 0.2561], ["H", 0.6667, 0.6667, 0.2561], ["H", 0.8333, 0.0, 0.2561], ["H", 0.6667, 0.1667, 0.2561], ["H", 0.8333, 0.5, 0.2561], ["H", 0.0, 0.8333, 0.2561], ["H", 0.0, 0.3333, 0.2561], ["O", 0.4043, 0.6143, 0.9088], ["Ta", 0.3085, 0.7123, 0.8952], ["O", 0.8267, 0.1784, 0.6319], ["O", 0.3968, 0.1036, 0.9135], ["O", 0.1211, 0.5077, 0.6861], ["O", 0.1552, 0.7418, 0.8096], ["O", 0.2413, 0.5376, 0.8659], ["O", 0.4905, 0.112, 0.6832], ["O", 0.496, 0.8026, 0.7641], ["O", 0.9756, 0.4564, 0.8031], ["O", 0.7888, 0.6216, 0.8729], ["Ta", 0.3154, 0.753, 0.7803], ["O", 0.5513, 0.675, 0.6796], ["O", 0.9792, 0.5397, 0.8602], ["O", 0.2959, 0.1379, 0.6325], ["Ta", 0.4181, 0.3657, 0.7388], ["O", 0.1593, 0.8556, 0.6323], ["O", 0.1089, 0.1895, 0.8606], ["O", 0.81, 0.6364, 0.6307], ["Ta", 0.9256, 0.2499, 0.8035], ["O", 0.8453, 0.179, 0.9652], ["O", 0.5746, 0.5455, 0.7262], ["O", 0.2443, 0.3465, 0.7306], ["Si", 0.1631, 0.1566, 0.9523], ["O", 0.1149, 0.9781, 0.6793], ["O", 0.5378, 0.0384, 0.7341], ["Si", 0.6564, 0.6328, 0.6959], ["Si", 0.5347, 0.429, 0.8066], ["O", 0.6633, 0.1539, 0.9177], ["O", 0.1675, 0.3044, 0.9643], ["Ta", 0.2083, 0.6903, 0.7041], ["O", 0.2048, 0.0073, 0.8702], ["Si", 0.6423, 0.2448, 0.8409], ["Ta", 0.0173, 0.8535, 0.7122], ["O", 0.0661, 0.0373, 0.7332], ["Si", 0.2836, 0.1332, 0.8956], ["O", 0.1461, 0.8131, 0.9645], ["O", 0.7388, 0.1249, 0.7807], ["O", 0.0197, 0.0168, 0.9658], ["Ta", 0.2666, 0.3763, 0.8559], ["O", 0.3733, 0.6709, 0.9636], ["Ta", 0.1191, 0.5642, 0.8311], ["O", 0.6892, 0.334, 0.9638], ["Ta", 0.8288, 0.757, 0.7815], ["O", 0.8143, 0.2809, 0.6786], ["O", 0.6025, 0.3316, 0.8165], ["Ta", 0.5341, 0.6723, 0.9418], ["O", 0.4871, 0.0962, 0.8467], ["O", 0.9678, 0.318, 0.9113], ["O", 0.4283, 0.3533, 0.7785], ["Si", 0.5137, 0.7786, 0.6585], ["O", 0.6716, 0.5072, 0.6786], ["O", 0.1316, 0.3271, 0.6328], ["O", 0.4476, 0.8902, 0.911], ["O", 0.5179, 0.0265, 0.6291], ["Ta", 0.3036, 0.9475, 0.8327], ["Si", 0.6686, 0.4939, 0.6438], ["O", 0.8553, 0.495, 0.9144], ["O", 0.2792, 0.7865, 0.8579], ["Ta", 0.0264, 0.1858, 0.7283], ["O", 0.4871, 0.0101, 0.9624], ["O", 0.7738, 0.2207, 0.831], ["O", 0.1196, 0.3692, 0.826], ["O", 0.2612, 0.9114, 0.718], ["O", 0.9866, 0.4994, 0.9634], ["O", 0.1656, 0.1334, 0.918], ["Ta", 0.8357, 0.3027, 0.936], ["O", 0.6643, 0.3434, 0.6322], ["O", 0.3733, 0.6926, 0.6344], ["O", 0.6274, 0.9509, 0.6731], ["Ta", 0.9942, 0.6729, 0.9408], ["O", 0.8181, 0.0649, 0.7259], ["O", 0.2141, 0.6588, 0.7446], ["O", 0.5164, 0.5171, 0.9635], ["O", 0.923, 0.8298, 0.8154], ["Si", 0.1487, 0.9945, 0.645], ["O", 0.4118, 0.1979, 0.727], ["O", 0.3803, 0.7712, 0.6843], ["O", 0.0352, 0.2305, 0.689], ["Si", 0.8331, 0.4988, 0.8791], ["O", 0.1506, 0.6682, 0.9162], ["Si", 0.4204, 0.0563, 0.715], ["O", 0.8485, 0.6647, 0.9658], ["O", 0.8885, 0.9, 0.8708], ["O", 0.9553, 0.7631, 0.7521], ["O", 0.6644, 0.5807, 0.7938], ["O", 0.3574, 0.2989, 0.8812], ["Ta", 0.6466, 0.122, 0.6607], ["O", 0.9922, 0.4825, 0.6324], ["O", 0.6635, 0.8326, 0.965], ["O", 0.9462, 0.0897, 0.8166], ["Ta", 0.0018, 0.3488, 0.66], ["O", 0.0089, 0.9948, 0.6307], ["O", 0.6421, 0.8179, 0.632], ["Ta", 0.0285, 0.0069, 0.8418], ["O", 0.3087, 0.1632, 0.9657], ["O", 0.008, 0.2649, 0.7648], ["Si", 0.4994, 0.047, 0.9277], ["O", 0.3991, 0.9455, 0.7974], ["O", 0.4265, 0.4406, 0.8299], ["Si", 0.8275, 0.7624, 0.8931], ["O", 0.7645, 0.8757, 0.7686], ["O", 0.6972, 0.3453, 0.8695], ["O", 0.8173, 0.7709, 0.7025], ["O", 0.3048, 0.62, 0.8063], ["O", 0.5233, 0.4892, 0.6313], ["O", 0.0359, 0.6996, 0.6969], ["Ta", 0.666, 0.9872, 0.7532], ["O", 0.1924, 0.0255, 0.8178], ["O", 0.964, 0.7868, 0.9133], ["O", 0.6898, 0.7309, 0.9127]]}, "definitions": "The barrier for holes is the channel's valence edge less the insulator's, and that for electrons is the insulator's conduction edge less the channel's. By our own rule, the glass's valence edge passes over one filled level for every 20 anions, which in oxides usually puts it 0.2 to 0.7 eV under the highest, and with nitrogen can put it further. Its conduction edge passes over up to as many empty levels that are spread over fewer than ten atoms.", "run_times": ["r²SCAN and HSE06 on the channel's crystal (8 atoms): 8 s on 16 vCPUs (Intel Xeon).", "melt, quench and vibrations of the glass with PET-MAD, 6 runs (99 atoms): 1,942 to 2,043 s each on 4 vCPUs (AMD EPYC).", "r²SCAN relaxation of the glass in the DFT code, 6 runs (99 atoms): 217 to 488 s each on 16 vCPUs (AMD EPYC, Intel Xeon).", "levels of the glass in the DFT code, once with HSE06 and twice with dielectric-dependent PBE0, 6 runs (99 atoms): 219 to 528 s each on 16 vCPUs (AMD EPYC, Intel Xeon).", "melt and quench of the insulator on the channel with PET-MAD, 10 runs (279 atoms): 925 to 2,031 s each on 16 vCPUs (AMD EPYC, Intel Xeon).", "r²SCAN relaxation of the stack in the DFT code, 10 runs (375 atoms): 217 to 557 s each on 16 vCPUs (AMD EPYC, Intel Xeon)."]}